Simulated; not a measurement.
{"formula": "NiH", "space_group": "Fm-3m", "property": "orbital make-up of the electronic states", "method": {"name": "r²SCAN, with Löwdin's projections of the states", "program": "our DFT code", "known_error": "In our tests on 61 crystals, our DFT code and VASP agreed within 0.05 eV on a centre and 1 point on a share nine times in ten, but another choice of orbitals often changes a share by 10 to 60% of itself, and typically moves a centre by 0.1 eV, or by 0.3 for an early metal's d and 0.7 for a metal's p."}, "notes": ["Our DFT code projects the states on free atoms' orbitals, made orthogonal by Löwdin's method, and our own script averages over energy, so counts and shares are approximate.", "A shell's centre is the mean energy of the middle 80% of its filled states, over all its element's atoms, and its marks are the means around their 10% and 90% points. Its count includes its share of the bonds, so a formally empty shell has one too.", "Energies are from the Fermi level, and states are counted down to −12 eV. A shell may have gaps between its marks, so its centre is a mean and needn't be a level. Weight in a distant band can pull a mark far out, and the centre too.", "Densities of states are of both spins, and are converged to about 5%, except beside narrow peaks and in dips. Those at the Fermi level are averaged over about 0.1 eV, so beside a steep edge they take in its tail.", "The rest of the states lies in shells that aren't named, such as most elements' outer s, or in no orbital, as between the atoms. Most metals' empty p shells aren't projected on, so their neighbours' counts and shares take in part of that weight."], "caution": "The crystal's structure or ground state is in some doubt; see the notes after the results.", "values": {"filled_shells": {"Ni 3d": {"electrons_per_atom": 8.9, "centre_eV": -1.92, "lower_mark_eV": -4.3, "upper_mark_eV": -0.5}, "H 1s": {"electrons_per_atom": 1.2, "centre_eV": -8.06, "lower_mark_eV": -10.2, "upper_mark_eV": -6.2}}, "states_at_the_fermi_level_per_eV_per_atom": 0.37, "mean_states_per_eV_per_atom_in_ranges_from_the_fermi_level": {"−1.5 to 0 eV": 1.23, "−0.3 to 0 eV": 0.42, "0 to 0.3 eV": 0.33, "0 to 1.5 eV": 0.23}, "shares_at_the_fermi_level_percent": {"Ni 3d": 86, "H 1s": 8, "the rest": 6}, "states_at_the_fermi_level_per_eV_per_atom_of_its_element": {"Ni 3d": 0.63, "H 1s": 0.059}}, "structure": {"cell": {"a": 3.68}, "sites": [["Ni", "4a", 0, 0, 0], ["H", "4b", 0.5, 0.5, 0.5]], "relaxed_in": "r²SCAN", "starting_structure": "a calculated one from the Materials Project"}, "ground_state": {"method": "r²SCAN", "program": "our DFT code", "energy_above_hull_meV_per_atom": 6, "magnetic_order": "none"}, "notes_on_the_results": {"notes": ["Within 1.5 eV of the Fermi level the density of states, per eV and atom and averaged over about 0.1 eV, is highest (2.25) at −0.55 eV. It stays above half of that from −1.23 to −0.38 eV. Within 1.5 eV of the Fermi level it is lowest (0.15) at the upper end of that range.", "The remaining notes are on the crystal's structure and ground state.", "Learned potentials relaxed some other structures of this formula and put them higher, and DFT didn't calculate them, so one may still be lower."]}, "run_times": {"this_property": ["Our DFT code, r²SCAN single point with density of states (2 atoms, 17×17×17 k-mesh, 31×31×31 k-mesh for the density of states): 5 s on 4 vCPUs (AMD EPYC)."]}}